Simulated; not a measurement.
{"material": "Tl(0001) on SiO₂(111) (α-cristobalite structure)", "family": "metal films on oxides and halides", "design": {"metal": "Tl(0001)", "substrate": "cristobalite-SiO2(111)"}, "interface": "Tl(0001) on SiO₂(111) (α-cristobalite structure)", "metal_structure": "hcp", "model": "A clean film on a clean face, at 0 K. It is strained to a common cell with at least six of its atoms to a layer, and never to a smaller one or a multiple of that, even where the two lattices match, so it usually meets the face at many different sites. The work of adhesion is the work to part them, or twice the metal's surface energy if that is less. The contact angle follows from it by the Young–Dupré equation.", "method": "r²SCAN+rVV10 with PAW, in the DFT code. The learned potential PET-MAD searched for the face's reconstruction and the film's placing, and DFT relaxed the lowest that it found, with the ceramic's lower half held and the film's outer layers rigid. There is no dipole correction. The film was laid on two reconstructions. The first is from a search of the face's smallest cell, and the second is the lowest that fits this cell from further searches, of larger cells too. The work is counted from the more stable interface, which is the second, to the lower of the two bare slabs and of the two free films. The structures, the distances and the work before the sides relax are that interface's. Each material's crystal, the ceramic's surface energy and the metal's were calculated once beforehand, and aren't among this design's timed runs. The crystals are from the DFT code, and a surface energy whose method isn't given above is from the DFT code.", "check_against_measurements": {"summary": "The work of adhesion was compared with published wetting, mostly read at second hand (Harding 1970, Ogino 1973, Li 1992, Gladkikh 2015, and others). Nearly all is of liquid drops, whose works were divided by 0.78, the median ratio of the liquids' measured tensions to the calculated surface energies. On 46 pairs, changes were 0.73 J/m² off, against 0.84 for predicting none, but changes of substrate alone were no better than predicting none, and Fe, Co and Ni on silica came out about 1 J/m² too low. So the least change is supported only for a change of metal. A single contact angle, fitted to all pairs, does better, at 0.60. Pairs that reacted in the laboratory were left out, though some are allowed here, such as Ti on MgO. The angle was not scored, and the height and the barrier are unchecked. Three pairs that were found later, on Y₂O₃ and BaTiO₃, were missed by 0.4 to 0.6 J/m², and leave those figures nearly as they are. Only 16 of the listed crystals were compared, so the rest are unchecked, as are films of Sb, Bi and compounds.", "properties": {"work of adhesion": {"bar": "missed, with an error in a change of 0.73 J/m² where at most 0.45 was allowed, and 73% of signs right where 80% were needed", "least_change_taken_as_resolved": "0.8 J/m²"}}, "failed": {"a work of adhesion's change between two substrates": "an error in a change of 0.68 J/m², against a bar of 0.45 and 0.60 for predicting no change"}}, "caution": "Some of these results are doubtful; see the notes after them.", "work_of_adhesion_J_per_m2": 0.2, "work_to_part_J_per_m2": 0.2, "work_to_part_before_sides_relax_J_per_m2": 0.2, "work_to_part_by_PET_MAD_J_per_m2": 0.2, "given_back_as_sides_relax_J_per_m2": {"film": 0.0, "ceramic": 0.0}, "contact_angle_degrees": 126, "metal_surface_energy_J_per_m2": 0.47, "ceramic_surface_energy_mean_of_both_faces_J_per_m2": null, "first_layer_above_highest_ceramic_atom_angstrom": null, "first_layer_to_nearest_ceramic_atom": null, "in_the_top_angstrom_of_a_cell_of_the_bare_face": "6 O and 4 Si, over the 2 cells that the film spans, for the reconstruction under the film", "area_angstrom2": 105.0, "film_principal_strains": [0.0573, -0.0578], "angle_as_laid_between_film_shortest_in_plane_bond_and_face_shortest_repeat_degrees": 0.0, "k_mesh": [4, 2, 1], "electron_barrier_with_HSE06_edges_eV": 1.79, "ceramic_HSE06_gap_on_its_mesh_eV": 7.63, "barrier_range_over_the_middle_atoms_eV": 0.47, "barrier_definition": "The bulk's HSE06 conduction edge, lined up on the electrostatic potential at the slab's middle atoms, less the slab's r²SCAN+rVV10 Fermi level. The range is the span of those atoms' line-ups. That span is between single sites of a thin, relaxed slab, and isn't the mean's error. In 173 test designs the innermost atoms alone moved the mean by at most about 0.25 eV.", "crystals": ["SiO₂ is indexed in P41212, with a = 4.897 Å, c = 6.746 Å, as DFT relaxed it. It started from the Crystallography Open Database's entry 9009686, which PET-MAD relaxed first."], "structure_relaxed_by_PET_MAD": {"cell_angstrom": [[6.925, 0.0, 0.0], [0.0, 15.165, 0.0], [0.0, 0.0, 33.988]], "elements": ["Si", "Si", "O", "O", "O", "O", "O", "O", "Si", "Si", "O", "O", "O", "O", "O", "O", "Si", "Si", "O", "O", "Si", "Si", "O", "O", "Si", "Si", "O", "O", "O", "O", "O", "O", "Si", "Si", "O", "O", "O", "O", "O", "O", "Si", "Si", "O", "O", "Si", "Si", "O", "O", "Si", "Si", "O", "O", "O", "O", "O", "O", "Si", "Si", "O", "O", "O", "O", "O", "O", "Si", "Si", "O", "O", "Si", "Si", "O", "O", "Si", "Si", "O", "O", "O", "O", "O", "O", "Si", "Si", "O", "O", "O", "O", "O", "O", "Si", "Si", "O", "O", "Si", "Si", "O", "O", "Tl", "Tl", "Tl", "Tl", "Tl", "Tl", "Tl", "Tl", "Tl", "Tl", "Tl", "Tl", "Tl", "Tl", "Tl", "Tl", "Tl", "Tl", "Tl", "Tl", "Tl", "Tl", "Tl", "Tl", "Tl", "Tl", "Tl", "Tl", "Tl", "Tl", "Tl", "Tl", "Tl", "Tl", "Tl", "Tl", "Tl", "Tl", "Tl", "Tl"], "positions_angstrom": [[4.87, 2.553, 6.587], [1.407, 10.136, 6.587], [4.514, 3.784, 5.529], [1.052, 11.367, 5.529], [6.15, 6.009, 5.5], [2.687, 13.591, 5.5], [5.914, 1.303, 6.311], [2.451, 8.885, 6.311], [4.799, 5.378, 5.773], [1.336, 12.96, 5.773], [3.436, 1.876, 6.882], [6.899, 9.458, 6.882], [5.54, 3.483, 7.754], [2.077, 11.066, 7.754], [3.511, 6.26, 6.253], [0.048, 13.843, 6.253], [3.191, 7.64, 7.12], [6.654, 0.058, 7.12], [1.288, 3.142, 7.768], [4.75, 10.724, 7.768], [2.195, 1.812, 7.914], [5.657, 9.394, 7.914], [1.179, 0.565, 7.672], [4.642, 8.147, 7.672], [0.019, 3.789, 8.517], [3.481, 11.372, 8.517], [0.3, 5.366, 8.651], [3.763, 12.949, 8.651], [2.214, 7.22, 8.347], [5.677, 14.802, 8.347], [2.909, 1.812, 9.36], [6.372, 9.394, 9.36], [1.39, 6.3, 9.413], [4.853, 13.882, 9.413], [6.722, 3.077, 9.958], [3.26, 10.66, 9.958], [2.387, 5.367, 10.265], [5.85, 12.949, 10.265], [0.516, 7.231, 10.412], [3.979, 14.813, 10.412], [3.456, 1.141, 10.718], [6.918, 8.723, 10.718], [4.715, 4.555, 10.861], [1.253, 12.137, 10.861], [5.622, 3.244, 11.119], [2.16, 10.826, 11.119], [4.715, 1.932, 11.377], [1.253, 9.515, 11.377], [3.463, 5.339, 11.508], [0.0, 12.921, 11.508], [3.951, 6.809, 11.94], [0.485, 14.394, 11.937], [2.328, 1.103, 11.836], [5.79, 8.686, 11.836], [6.33, 3.442, 12.591], [2.865, 11.023, 12.593], [1.432, 0.201, 12.786], [4.896, 7.784, 12.788], [2.636, 4.707, 12.758], [6.102, 12.287, 12.759], [5.784, 6.92, 13.861], [2.317, 14.497, 13.856], [0.563, 1.264, 13.596], [4.023, 8.844, 13.597], [6.823, 2.679, 13.916], [3.359, 10.26, 13.918], [2.11, 6.165, 15.043], [5.572, 13.747, 15.041], [2.285, 4.669, 14.326], [5.747, 12.251, 14.326], [1.004, 3.698, 14.606], [4.466, 11.28, 14.606], [5.79, 7.06, 15.472], [2.324, 14.642, 15.468], [3.372, 0.707, 15.844], [6.838, 8.288, 15.857], [5.598, 2.186, 14.907], [2.137, 9.769, 14.915], [3.661, 4.131, 15.013], [0.196, 11.71, 15.017], [4.736, 1.596, 16.153], [1.278, 9.179, 16.162], [5.787, 5.485, 16.102], [2.321, 13.068, 16.102], [5.553, 0.434, 16.999], [2.095, 8.015, 17.006], [4.603, 3.0, 17.067], [1.142, 10.586, 17.074], [4.456, 4.504, 16.378], [0.991, 12.09, 16.38], [0.87, 0.0, 15.958], [4.335, 7.583, 15.963], [2.948, 6.818, 16.305], [6.408, 14.404, 16.302], [3.414, 5.505, 17.21], [6.874, 13.092, 17.211], [11.098, 13.843, 20.121], [7.641, 13.829, 20.153], [5.579, 16.881, 20.084], [9.035, 16.862, 20.078], [6.879, 19.945, 20.117], [4.871, 22.951, 20.039], [10.318, 19.937, 20.178], [8.329, 22.951, 20.102], [6.251, 10.806, 20.089], [9.714, 10.808, 20.067], [11.736, 11.977, 22.975], [8.287, 11.958, 22.968], [6.193, 15.01, 22.985], [9.659, 15.014, 22.977], [7.592, 18.045, 22.953], [5.465, 21.088, 22.969], [11.053, 18.031, 22.982], [8.912, 21.094, 23.01], [6.865, 24.117, 22.968], [10.349, 24.101, 22.944], [11.222, 13.931, 25.73], [7.759, 13.931, 25.73], [5.682, 16.964, 25.73], [9.144, 16.964, 25.73], [7.067, 19.997, 25.73], [4.989, 23.03, 25.73], [10.53, 19.997, 25.73], [8.452, 23.03, 25.73], [6.374, 10.898, 25.73], [9.837, 10.898, 25.73], [11.453, 11.909, 28.488], [7.99, 11.909, 28.488], [5.913, 14.942, 28.488], [9.375, 14.942, 28.488], [7.298, 17.975, 28.488], [5.22, 21.008, 28.488], [10.76, 17.975, 28.488], [8.683, 21.008, 28.488], [6.605, 24.041, 28.488], [10.068, 24.041, 28.488]]}, "structure_relaxed_by_DFT": {"cell_angstrom": [[6.925, 0.0, 0.0], [0.0, 15.165, 0.0], [0.0, 0.0, 33.988]], "elements": ["Si", "Si", "O", "O", "O", "O", "O", "O", "Si", "Si", "O", "O", "O", "O", "O", "O", "Si", "Si", "O", "O", "Si", "Si", "O", "O", "Si", "Si", "O", "O", "O", "O", "O", "O", "Si", "Si", "O", "O", "O", "O", "O", "O", "Si", "Si", "O", "O", "Si", "Si", "O", "O", "Si", "Si", "O", "O", "O", "O", "O", "O", "Si", "Si", "O", "O", "O", "O", "O", "O", "Si", "Si", "O", "O", "Si", "Si", "O", "O", "Si", "Si", "O", "O", "O", "O", "O", "O", "Si", "Si", "O", "O", "O", "O", "O", "O", "Si", "Si", "O", "O", "Si", "Si", "O", "O", "Tl", "Tl", "Tl", "Tl", "Tl", "Tl", "Tl", "Tl", "Tl", "Tl", "Tl", "Tl", "Tl", "Tl", "Tl", "Tl", "Tl", "Tl", "Tl", "Tl", "Tl", "Tl", "Tl", "Tl", "Tl", "Tl", "Tl", "Tl", "Tl", "Tl", "Tl", "Tl", "Tl", "Tl", "Tl", "Tl", "Tl", "Tl", "Tl", "Tl"], "positions_angstrom": [[4.87, 2.553, 6.587], [1.407, 10.136, 6.587], [4.514, 3.784, 5.529], [1.052, 11.367, 5.529], [6.15, 6.009, 5.5], [2.687, 13.591, 5.5], [5.914, 1.303, 6.311], [2.451, 8.885, 6.311], [4.799, 5.378, 5.773], [1.336, 12.96, 5.773], [3.436, 1.876, 6.882], [6.899, 9.458, 6.882], [5.54, 3.483, 7.754], [2.077, 11.066, 7.754], [3.511, 6.26, 6.253], [0.048, 13.843, 6.253], [3.191, 7.64, 7.12], [6.654, 0.058, 7.12], [1.288, 3.142, 7.768], [4.75, 10.724, 7.768], [2.195, 1.812, 7.914], [5.657, 9.394, 7.914], [1.179, 0.565, 7.672], [4.642, 8.147, 7.672], [0.019, 3.789, 8.517], [3.481, 11.372, 8.517], [0.3, 5.366, 8.651], [3.763, 12.949, 8.651], [2.214, 7.22, 8.347], [5.677, 14.802, 8.347], [2.909, 1.812, 9.36], [6.372, 9.394, 9.36], [1.39, 6.3, 9.413], [4.853, 13.882, 9.413], [6.722, 3.077, 9.958], [3.26, 10.66, 9.958], [2.387, 5.367, 10.265], [5.85, 12.949, 10.265], [0.516, 7.231, 10.412], [3.979, 14.813, 10.412], [3.456, 1.141, 10.718], [6.918, 8.723, 10.718], [4.715, 4.555, 10.861], [1.253, 12.137, 10.861], [5.622, 3.244, 11.119], [2.16, 10.826, 11.119], [4.715, 1.932, 11.377], [1.253, 9.515, 11.377], [3.463, 5.339, 11.508], [0.0, 12.921, 11.508], [3.945, 6.818, 11.902], [0.482, 14.401, 11.902], [2.311, 1.101, 11.806], [5.773, 8.684, 11.805], [6.338, 3.453, 12.571], [2.875, 11.036, 12.571], [1.421, 0.203, 12.78], [4.884, 7.786, 12.78], [2.644, 4.696, 12.742], [6.106, 12.279, 12.742], [5.776, 6.923, 13.829], [2.311, 14.504, 13.831], [0.54, 1.273, 13.55], [4.002, 8.856, 13.55], [6.822, 2.69, 13.914], [3.359, 10.273, 13.913], [2.114, 6.176, 15.005], [5.575, 13.76, 15.005], [2.296, 4.676, 14.325], [5.758, 12.26, 14.325], [1.013, 3.702, 14.579], [4.475, 11.285, 14.579], [5.793, 7.064, 15.456], [2.328, 14.646, 15.458], [3.378, 0.717, 15.796], [6.843, 8.3, 15.796], [5.601, 2.198, 14.884], [2.139, 9.782, 14.885], [3.671, 4.139, 14.993], [0.207, 11.722, 14.993], [4.741, 1.605, 16.146], [1.28, 9.189, 16.146], [5.788, 5.489, 16.061], [2.322, 13.072, 16.064], [5.559, 0.443, 16.962], [2.1, 8.026, 16.961], [4.606, 3.01, 17.033], [1.143, 10.593, 17.034], [4.456, 4.517, 16.375], [0.991, 12.099, 16.376], [0.866, 0.01, 15.908], [4.331, 7.593, 15.904], [2.952, 6.829, 16.285], [6.412, 14.41, 16.287], [3.413, 5.52, 17.172], [6.872, 13.101, 17.174], [11.178, 13.906, 20.232], [7.711, 13.908, 20.315], [5.652, 16.94, 20.257], [9.119, 16.93, 20.198], [6.99, 19.976, 20.199], [4.914, 22.996, 20.198], [10.442, 19.969, 20.347], [8.383, 22.998, 20.304], [6.321, 10.872, 20.27], [9.779, 10.864, 20.251], [11.634, 11.955, 22.932], [8.179, 11.926, 22.946], [6.092, 14.983, 22.946], [9.565, 14.982, 22.932], [7.526, 18.013, 22.904], [5.418, 21.043, 22.922], [10.97, 17.988, 22.948], [8.849, 21.049, 22.962], [6.775, 24.077, 22.937], [10.274, 24.07, 22.927], [11.226, 13.917, 25.515], [7.764, 13.917, 25.515], [5.686, 16.95, 25.515], [9.149, 16.95, 25.515], [7.071, 19.983, 25.515], [4.994, 23.016, 25.515], [10.534, 19.983, 25.515], [8.456, 23.016, 25.515], [6.379, 10.884, 25.515], [9.841, 10.884, 25.515], [11.457, 11.895, 28.274], [7.995, 11.895, 28.274], [5.917, 14.928, 28.274], [9.38, 14.928, 28.274], [7.302, 17.961, 28.274], [5.225, 20.994, 28.274], [10.765, 17.961, 28.274], [8.687, 20.994, 28.274], [6.61, 24.027, 28.274], [10.072, 24.027, 28.274]]}, "notes_on_the_results": {"warnings": ["The face's reconstructions come from short searches, so the film or the bare face may prefer yet another.", "The film lies far from the ceramic, and its relaxation tested each atom's force but not the net pull on the film. So it may lie a little high, which would make the work to part a little low."], "why_null": "Values of ceramic_surface_energy_mean_of_both_faces_J_per_m2, first_layer_above_highest_ceramic_atom_angstrom and first_layer_to_nearest_ceramic_atom that aren't known to be sound are left out."}, "run_times": ["search of a film's placings with PET-MAD (136 atoms): 147 s on 16 vCPUs (AMD EPYC).", "r²SCAN+rVV10 relaxation of a slab, 5 runs (40 to 136 atoms): 71 to 510 s each on 16 vCPUs (AMD EPYC, Intel Xeon).", "r²SCAN+rVV10 single point of a bare slab, 2 runs (96 atoms): 59 to 70 s each on 16 vCPUs (Intel Xeon).", "r²SCAN+rVV10 single point of a bare film in the DFT code, 2 runs (40 atoms): 35 to 46 s each on 16 vCPUs (Intel Xeon).", "r²SCAN+rVV10 single point of a joined cell, 2 runs (136 atoms): 225 to 314 s each on 16 vCPUs (Intel Xeon).", "r²SCAN+rVV10 single point of a crystal (12 atoms): 40 s on 16 vCPUs (Intel Xeon).", "HSE06 single point of a crystal (12 atoms): 16 s on 16 vCPUs (Intel Xeon).", "search of a film's placings with PET-MAD (136 atoms): 80 s on 16 vCPUs (AMD EPYC).", "r²SCAN+rVV10 relaxation of a joined cell (136 atoms): 363 s on 16 vCPUs (Intel Xeon).", "r²SCAN+rVV10 relaxation of a bare slab, 2 runs (96 atoms): 101 to 218 s each on 16 vCPUs (Intel Xeon).", "r²SCAN+rVV10 relaxation of a bare film in the DFT code, 2 runs (40 atoms): 105 to 213 s each on 16 vCPUs (Intel Xeon)."]}